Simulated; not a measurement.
{"formula": "Ca5Ir3O12", "space_group": "P-62m", "property": "electric field gradients and quadrupole couplings", "method": {"name": "r²SCAN", "program": "dft", "known_error": "These runs use the DFT code's usual PAW data, as the ground state did."}, "notes": ["The gradients are for atoms at rest. Vzz is the tensor's principal value of largest size. A coupling is the size of eQVzz/h, for the isotope's tabulated quadrupole moment Q (Stone, IAEA, INDC(NDS)-0833, 2021). A site's number counts its element's sites in the structure's order.", "Spin–orbit coupling is left out, which can move the gradients at and beside Ir. In our tests it moved some heavy elements' by next to nothing, and Bi's in Bi₂Se₃ by over half.", "The gradients are those of the magnetic state, whose order, uneven filling of the orbitals or slight distortion can give a site a gradient or an asymmetry that the structure's symmetry forbids. Where it makes a site's atoms differ, the largest is given. An NQR line leaves out the hyperfine field of that order, which would split it.", "The gradient at Ir depends on how its open d shell is filled, which spin–orbit coupling, left out here, can change. In our tests on four salts of Fe with nearly degenerate d orbitals, the splittings were mostly 1.6 to 3 times too large.", "The remaining notes are on the crystal's structure and ground state.", "Without a U, r²SCAN can turn an insulating oxide or halide with moments into a metal.", "The magnetic orders were compared without spin–orbit coupling, which is strong on Ir, and can change which is lowest.", "r²SCAN can give a metal moments that are too large, or that the real one lacks, and can choose the wrong order."], "caution": "The crystal's structure or ground state is in some doubt; see the notes after the results.", "values": {"sites": {"Ca1": {"Vzz_1e21_V_per_m2": -1.58, "asymmetry": 0.06, "isotope": "43Ca", "quadrupole_coupling_size_MHz": 1.56, "highest_NQR_line_MHz": 0.335}, "Ca2": {"Vzz_1e21_V_per_m2": 3.17, "asymmetry": 0.56, "isotope": "43Ca", "quadrupole_coupling_size_MHz": 3.12, "highest_NQR_line_MHz": 0.647}, "Ir": {"Vzz_1e21_V_per_m2": -4.72, "asymmetry": 0.27, "Vzz_axis": "at right angles to c", "isotope": "191Ir", "quadrupole_coupling_size_MHz": 93.1, "highest_NQR_line_MHz": 47.1}, "O1": {"Vzz_1e21_V_per_m2": 7.64, "asymmetry": 0.52, "isotope": "17O", "quadrupole_coupling_size_MHz": 4.73, "highest_NQR_line_MHz": 1.35}, "O2": {"Vzz_1e21_V_per_m2": 8.36, "asymmetry": 0.63, "isotope": "17O", "quadrupole_coupling_size_MHz": 5.18, "highest_NQR_line_MHz": 1.46}, "O3": {"Vzz_1e21_V_per_m2": 5.92, "asymmetry": 0.2, "isotope": "17O", "quadrupole_coupling_size_MHz": 3.67, "highest_NQR_line_MHz": 1.09}}}, "structure": {"cell": {"a": 9.393, "c": 3.205}, "sites": [["Ca", "2c", "1/3", "2/3", 0], ["Ca", "3f", 0.285, 0, 0], ["Ir", "3g", 0.6683, 0, 0.5], ["O", "3f", 0.538, 0, 0], ["O", "3f", 0.8017, 0, 0], ["O", "6k", 0.2058, 0.4452, 0.5]], "relaxed_in": "r²SCAN", "starting_structure": "a calculated one from the Open Quantum Materials Database"}, "ground_state": {"method": "r²SCAN", "program": "dft", "energy_above_hull_meV_per_atom": 0, "magnetic_order": "ferrimagnetic", "kind_of_order_is_decided_in_this_method": false}, "notes_on_the_results": {"notes": ["By Löwdin's projections in the DFT code, Ir's d orbitals hold 6.85 electrons, and dxy + dx²−y² − (dxz + dyz)/2 − dz² is −0.50, with z along the axis of Vzz. These counts move charge from anions to cations, so they compare only between sites with like neighbours, and to about 0.03 electron. A positive imbalance makes Vzz more positive, but uneven p orbitals, which aren't counted, often outweigh it.", "The gradient at Ir is less sure than the known error says.", "At Ca1, Ca2, O1, O2 and O3, a coarser mesh of k-points may change the gradient by up to a quarter, or by 0.04 × 10²¹ V/m² where it is small.", "The remaining notes are on the crystal's structure and ground state.", "The magnetic order is undecided, since the lowest states are too close to rank with confidence."]}, "run_times": {"this_property": ["r²SCAN single point with electric field gradients (20 atoms, 980 k-points, spin-polarised): 5.0 min on 4 vCPUs (Intel Xeon).", "r²SCAN single point with electric field gradients on a coarser k-mesh as a check (20 atoms, 405 k-points, spin-polarised): 3.4 min on 4 vCPUs (Intel Xeon).", "r²SCAN single point (20 atoms, 576 k-points, spin-polarised): 95 s on 16 vCPUs (AMD EPYC).", "Together these used 59 vCPU-minutes."]}}